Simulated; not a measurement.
{"property": "core-level binding energies and their shifts (XPS)", "surface": "bare Ir(111)", "species": "AlEt3 (triethylaluminium), adsorbed whole. Its Al is bonded to 3 Ir of the surface; 2 of its C are each bonded to 1 Ir of the surface.", "structure_from": "r²SCAN+rVV10 in our DFT code relaxed it, after a search with a learned potential. It's the lowest structure found in which the adsorbate stays whole, and its reactions, which may lead lower, weren't searched for. In that functional it lies at -3.40 eV from the clean slab and the free adsorbate.", "series": ["Core levels after adsorption of compounds of Al on bare Ir(111), changing the ligands", "Core levels after adsorption of AlEt3 on the close-packed faces of bare metals, changing the metal"], "slab": "The slab was cut from the bulk crystal, with 4 atomic layers. The lowest 2 are held at the bulk's places. Here its cell has 64 Ir, Al, 6 C and 15 H in all, on 1.02 nm², which makes 0.98 of the added species per nm².", "definition": "A binding energy is the energy that takes one electron out of that atom's core shell, with the other electrons relaxed and the nuclei held, as in the main line of an X-ray photoelectron spectrum (XPS). It counts from the Fermi level. For a shift from a gas, the clean face's work function is added. A shift is this line less the other, so that a positive one is a higher binding energy. Its initial-state part is the change in the depth of the shell's Kohn–Sham level without a hole, and its final-state part is the rest, which is negative where the hole is better screened. Satellites, multiplets and vibrations are left out.", "method": "Plane-wave PAW DFT in VASP 6.6.1, in r²SCAN, RPBE and PBEsol, all on that one structure, with a cutoff of 450 eV, real-space projectors, Gaussian smearing of 0.15 eV, a shifted 3×3 mesh, and the Coulomb kernel cut off across the vacuum. The PAW files are Ir, Al_GW, C and H. Each energy is the difference of two self-consistent total energies, with and without the hole (ΔSCF). The hole is spherical and has no spin, and the rest of the core is frozen. The runs have no spin. The electron goes to the Fermi level. Our own classical correction, for a charge and its mirror image with the calculated dipole, takes out the repulsion of the hole's periodic images. Charges are Bader's, from critic2, and count the hole's own. They're only a rough guide to a shift, since a hole makes its atom's basin swell, and the border between two atoms of one element moves easily. So a species' gain of Bader electrons overstates what the hole draws from the slab, most of all where its atom is bonded to the surface. A bond here is a distance within about 0.4 Å of the sum of two covalent radii.", "scale": "The calculation gives only differences, so each functional is made to match one measured line of each element, which no shift depends on: Al 2p3/2 at 72.7 eV from the Fermi level in aluminium (as given by Preobrajenski et al., 2021); C 1s at 290.84 eV in CH4 gas (as given by Wang and Chong, 2025); Ir 4f7/2 at 60.8 eV from the Fermi level in iridium (as given by the X-Ray Data Booklet).", "known_errors": "Our lab check was on faces of metals, clean and with atoms or small molecules. r²SCAN missed 19 measured shifts of the substrate's own top atoms by 0.07 eV on average, or 20% of their mean size (RPBE by 0.06 eV and PBEsol by 0.06 eV), and by 0.1 at most, and had the right sign in 15 of the 15 of 0.2 eV or more. It missed 34 binding energies by 0.20 eV on average, or 0.05% (RPBE by 0.26 eV and PBEsol by 0.27 eV), and by 0.7 at most. In a change of those from one species or surface to another it missed by 0.29 eV, or 23% of the changes' mean size. That met our own marks. It had no case like this one, with such a species on this sort of substrate, so these values' errors may be larger. The scale of Al is set in a metallic crystal, and carries over to other materials less well. On such scales r²SCAN's binding energies of gases were off from measurements by -0.1 to +0.1 eV for Sn, -1.2 to -0.3 eV for Ti, -1.1 to -0.3 eV for Cr, +0.3 to +0.4 eV for Fe and +0.2 to +0.9 eV for Co (at most 0.3%), and no other element was tested. A distance between such a line and another element's has that error too, and shifts between like compounds should be surer. On the molecules by which we chose the PAW files, r²SCAN's shifts differed on average from those of all-electron PySCF, whose whole core relaxes, by 0.15 eV for Al (6%; 6 molecules; 0.09 eV in the final-state part alone) and 0.05 eV for C (1%; 10 molecules; 0.03 eV in the final-state part alone). No all-electron calculation has tested the frozen core of Ir. In tests on Al, Cu or Ru, a line moved by 0.02 eV on average and 0.07 at most with the holes twice as far apart, at the same coverage (6 holes, in PBEsol); by 0.01 eV on average and 0.02 at most with a finer k-mesh (6 holes, in PBEsol); by 0.04 eV on average and 0.14 at most with a cutoff of 600 eV and exact projectors (6 holes, in r²SCAN). At the top of a tall species the holes' distance moved one by 0.11 eV. No thicker slab of a metal was tested. No shift of a surface species from a free molecule was checked against measurements, and such a one also has the error of the face's vacuum level. The lines are for this coverage, and include the field of the species in the other cells. In three PBEsol tests outside metals, a quarter of the coverage moved a line by 0.14 to 0.37 eV, or 14 to 27% of the species' change to the vacuum level. A line also depends on its structure: bonds 0.02 Å shorter moved one molecule's Hf 4f by 0.22 eV.", "doubts_on_the_structure": ["It counts as whole, but has 2 Al–C bonds stretched by over 18%, and so has gone part of the way to a reaction."], "substrate": {"about": "Its own lines are of a hole in a supercell of 64 atoms of the bulk crystal, at the slab's calculated lattice. The scales' crystals have lattices of their own, so even a pure metal's line can differ a little from the one that sets its scale.", "binding_energy_eV": {"Ir 4f7/2": {"r²SCAN": 60.81, "RPBE": 60.81, "PBEsol": 60.81}}, "clean_face's_work_function_eV": {"r²SCAN": 5.56, "RPBE": 5.35, "PBEsol": 5.64}, "work_function_with_the_species_in_r²SCAN_eV": 4.44}, "lines": [{"line": "Al 2p3/2", "atom": "Al1", "which_is": "Al in AlEt3, bonded to 2 C, and to 3 Ir of the surface", "atoms_like_it_with_itself": 1, "bond_lengths_ang": {"C": [1.97, 2.36], "surface Ir": [2.43, 2.53, 2.54]}, "height_over_the_clean_face's_outermost_heavy_atom_ang": 2.0, "binding_energy_eV": {"r²SCAN": 72.83, "RPBE": 72.86, "PBEsol": 72.79}, "shifts": [{"from": "free AlEt3's Al bonded to 3 C", "eV": {"r²SCAN": -0.51, "RPBE": -0.63, "PBEsol": -0.44}, "initial-state_part_in_r²SCAN_eV": 2.24, "final-state_part_in_r²SCAN_eV": -2.75}], "in_r²SCAN": {"bader_charge_without_and_with_the_hole_e": [2.2, 1.68], "species'_gain_of_bader_electrons_with_the_hole": 1.25, "correction_for_the_hole's_images_already_included_eV": -0.01}}, {"line": "C 1s", "atom": "C2", "which_is": "C in AlEt3, bonded to 2 H and C, and to Ir of the surface", "atoms_like_it_with_itself": 1, "bond_lengths_ang": {"H": [1.1, 1.11], "C": [1.52], "surface Ir": [2.19]}, "height_over_the_clean_face's_outermost_heavy_atom_ang": 2.3, "binding_energy_eV": {"r²SCAN": 283.9, "RPBE": 283.97, "PBEsol": 284.03}, "shifts": [{"from": "free AlEt3's C bonded to 2 H, C and Al", "eV": {"r²SCAN": 0.1, "RPBE": -0.01, "PBEsol": 0.19}, "initial-state_part_in_r²SCAN_eV": 2.94, "final-state_part_in_r²SCAN_eV": -2.84}], "in_r²SCAN": {"bader_charge_without_and_with_the_hole_e": [-0.27, -1.12], "species'_gain_of_bader_electrons_with_the_hole": 0.72, "correction_for_the_hole's_images_already_included_eV": -0.02}}, {"line": "C 1s", "atom": "C3", "which_is": "C in AlEt3, bonded to 2 H, C and Al, and to Ir of the surface", "atoms_like_it_with_itself": 1, "bond_lengths_ang": {"H": [1.1, 1.11], "C": [1.52], "Al": [2.36], "surface Ir": [2.19]}, "height_over_the_clean_face's_outermost_heavy_atom_ang": 2.3, "binding_energy_eV": {"r²SCAN": 283.97, "RPBE": 284.03, "PBEsol": 284.09}, "shifts": [{"from": "free AlEt3's C bonded to 2 H, C and Al", "eV": {"r²SCAN": 0.17, "RPBE": 0.05, "PBEsol": 0.26}, "initial-state_part_in_r²SCAN_eV": 2.97, "final-state_part_in_r²SCAN_eV": -2.8}], "in_r²SCAN": {"bader_charge_without_and_with_the_hole_e": [-0.25, -1.12], "species'_gain_of_bader_electrons_with_the_hole": 0.72, "correction_for_the_hole's_images_already_included_eV": -0.02}}, {"line": "C 1s", "atom": "C4", "which_is": "C in AlEt3, bonded to 2 H, C and Al", "atoms_like_it_with_itself": 1, "bond_lengths_ang": {"H": [1.1, 1.1], "C": [1.53], "Al": [1.97]}, "height_over_the_clean_face's_outermost_heavy_atom_ang": 3.7, "binding_energy_eV": {"r²SCAN": 283.3, "RPBE": 283.4, "PBEsol": 283.44}, "shifts": [{"from": "free AlEt3's C bonded to 2 H, C and Al", "eV": {"r²SCAN": -0.5, "RPBE": -0.57, "PBEsol": -0.4}, "initial-state_part_in_r²SCAN_eV": 1.36, "final-state_part_in_r²SCAN_eV": -1.86}], "in_r²SCAN": {"bader_charge_without_and_with_the_hole_e": [-0.65, -1.29], "species'_gain_of_bader_electrons_with_the_hole": 0.53, "correction_for_the_hole's_images_already_included_eV": -0.15}}, {"line": "C 1s", "atom": "C5", "which_is": "C in AlEt3, bonded to 3 H and C", "atoms_like_it_with_itself": 1, "bond_lengths_ang": {"H": [1.09, 1.09, 1.09], "C": [1.53]}, "height_over_the_clean_face's_outermost_heavy_atom_ang": 3.7, "binding_energy_eV": {"r²SCAN": 284.05, "RPBE": 284.13, "PBEsol": 284.06}, "shifts": [{"from": "free AlEt3's C bonded to 3 H and C", "eV": {"r²SCAN": -0.74, "RPBE": -0.81, "PBEsol": -0.67}, "initial-state_part_in_r²SCAN_eV": 1.01, "final-state_part_in_r²SCAN_eV": -1.75}], "in_r²SCAN": {"bader_charge_without_and_with_the_hole_e": [0.07, -1.09], "species'_gain_of_bader_electrons_with_the_hole": 0.42, "correction_for_the_hole's_images_already_included_eV": -0.16}}, {"line": "C 1s", "atom": "C6", "which_is": "C in AlEt3, bonded to 3 H and C", "atoms_like_it_with_itself": 1, "bond_lengths_ang": {"H": [1.09, 1.1, 1.1], "C": [1.52]}, "height_over_the_clean_face's_outermost_heavy_atom_ang": 2.9, "binding_energy_eV": {"r²SCAN": 284.03, "RPBE": 284.07, "PBEsol": 284.02}, "shifts": [{"from": "free AlEt3's C bonded to 3 H and C", "eV": {"r²SCAN": -0.76, "RPBE": -0.88, "PBEsol": -0.71}, "initial-state_part_in_r²SCAN_eV": 1.63, "final-state_part_in_r²SCAN_eV": -2.39}], "in_r²SCAN": {"bader_charge_without_and_with_the_hole_e": [-0.01, -1.12], "species'_gain_of_bader_electrons_with_the_hole": 0.52, "correction_for_the_hole's_images_already_included_eV": -0.05}}, {"line": "C 1s", "atom": "C7", "which_is": "C in AlEt3, bonded to 3 H and C", "atoms_like_it_with_itself": 1, "bond_lengths_ang": {"H": [1.09, 1.1, 1.1], "C": [1.52]}, "height_over_the_clean_face's_outermost_heavy_atom_ang": 3.0, "binding_energy_eV": {"r²SCAN": 284.04, "RPBE": 284.08, "PBEsol": 284.03}, "shifts": [{"from": "free AlEt3's C bonded to 3 H and C", "eV": {"r²SCAN": -0.75, "RPBE": -0.86, "PBEsol": -0.7}, "initial-state_part_in_r²SCAN_eV": 1.6, "final-state_part_in_r²SCAN_eV": -2.35}], "in_r²SCAN": {"bader_charge_without_and_with_the_hole_e": [0.03, -1.11], "species'_gain_of_bader_electrons_with_the_hole": 0.52, "correction_for_the_hole's_images_already_included_eV": -0.06}}, {"line": "Ir 4f7/2", "atom": "Ir8", "which_is": "surface Ir bonded to 9 Ir, and to C and Al of the species", "atoms_like_it_with_itself": 2, "bond_lengths_ang": {"Ir": "2.68 to 2.85", "species C": [2.19], "species Al": [2.53]}, "height_over_the_clean_face's_outermost_heavy_atom_ang": 0.2, "binding_energy_eV": {"r²SCAN": 60.58, "RPBE": 60.57, "PBEsol": 60.56}, "shifts": [{"from": "the substrate's own line", "eV": {"r²SCAN": -0.23, "RPBE": -0.24, "PBEsol": -0.25}, "initial-state_part_in_r²SCAN_eV": -0.43, "final-state_part_in_r²SCAN_eV": 0.2}], "in_r²SCAN": {"bader_charge_without_and_with_the_hole_e": [-0.22, -0.34], "correction_for_the_hole's_images_already_included_eV": 0.0}}, {"line": "Ir 4f7/2", "atom": "Ir9", "which_is": "surface Ir bonded to 9 Ir, and to Al of the species", "atoms_like_it_with_itself": 1, "bond_lengths_ang": {"Ir": "2.65 to 2.85", "species Al": [2.43]}, "height_over_the_clean_face's_outermost_heavy_atom_ang": 0.0, "binding_energy_eV": {"r²SCAN": 60.29, "RPBE": 60.29, "PBEsol": 60.29}, "shifts": [{"from": "the substrate's own line", "eV": {"r²SCAN": -0.52, "RPBE": -0.52, "PBEsol": -0.51}, "initial-state_part_in_r²SCAN_eV": -0.61, "final-state_part_in_r²SCAN_eV": 0.09}], "in_r²SCAN": {"bader_charge_without_and_with_the_hole_e": [-0.5, -0.6], "correction_for_the_hole's_images_already_included_eV": 0.0}}], "agreement_of_the_functionals": {"shifts_whose_sign_they_agree_on": 7, "shifts_whose_sign_they_disagree_on": 0, "other_shifts_within_0.1_eV_of_zero_in_one_or_more": 2, "their_mean_span": "0.14 eV, or 30% of the shifts' mean size"}, "clean_face's_top_atoms'_binding_energies_in_r²SCAN_eV": ["Ir bonded to 9 Ir, 0.0 Å deep: 60.34", "Ir bonded to 12 Ir, 2.2 Å deep: 60.96"], "structure": {"about": "In Å, with z along the outward normal. The atoms with lines are numbered, and the rest of the species and the slab's nearest atoms follow.", "cell_ang": [[10.844, 0.0, 0.0], [-5.422, 9.391, 0.0], [0.0, 0.0, 22.0]], "atoms": ["Al1 0.00 0.00 0.00", "C2 -2.23 -0.76 0.29", "C3 -0.36 2.31 0.32", "C4 0.78 -0.52 1.73", "C5 1.72 -1.73 1.69", "C6 0.85 2.99 0.93", "C7 -2.16 -2.12 0.97", "Ir8 -1.64 -0.66 -1.81", "Ir9 1.20 -0.66 -2.01", "H 1.07 3.93 0.40", "H 0.67 3.25 1.98", "H 1.76 2.38 0.87", "H -1.22 2.99 0.32", "H -0.72 1.56 1.06", "H 2.57 -1.54 1.03", "H 2.11 -1.97 2.69", "H 1.22 -2.62 1.31", "H -0.03 -0.69 2.45", "H 1.33 0.35 2.12", "H -1.15 -2.54 0.98", "H -2.51 -2.06 2.00", "H -2.79 -2.85 0.44", "H -1.84 0.01 0.99", "H -3.28 -0.43 0.25", "Ir -0.22 1.78 -1.80", "Ir -4.28 -5.31 -2.03", "Ir -2.94 -3.00 -2.04", "Ir -4.32 -0.63 -2.04", "Ir 3.84 -5.30 -2.04", "Ir 2.50 -2.97 -2.02", "Ir 3.85 -0.63 -2.02", "Ir 1.13 -2.19 -4.21", "Ir 2.49 0.16 -4.21", "Ir -0.22 0.15 -4.14", "Ir 2.52 1.72 -2.02", "Ir -0.21 -3.00 -2.02", "Ir -2.96 1.74 -2.03", "Ir -1.56 -2.17 -4.17", "Ir -2.90 0.15 -4.17"]}, "run_times": ["the ground state of a slab in VASP, in PBEsol and then RPBE and then r²SCAN (86 atoms): 2,671 s on 16 vCPUs (AMD EPYC).", "a core hole of a slab in VASP, in PBEsol and then RPBE and then r²SCAN, 9 runs (86 atoms): 1,330 to 3,972 s each on 16 vCPUs (AMD EPYC)."]}